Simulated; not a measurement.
{"formula": "YIr2Ga3", "space_group": "Cmcm", "property": "electric field gradients and quadrupole couplings", "method": {"name": "r²SCAN", "program": "dft", "known_error": "These runs use's own PAW data, which differ from the ground state's."}, "notes": ["The gradients are for atoms at rest. Vzz is the tensor's principal value of largest size. A coupling is the size of eQVzz/h, for the isotope's tabulated quadrupole moment Q (Stone, IAEA, INDC(NDS)-0833, 2021). A site's number counts its element's sites in the structure's order.", "Spin–orbit coupling is left out, which can move the gradients at and beside Ir. In our tests it moved some heavy elements' by next to nothing, and Bi's in Bi₂Se₃ by over half."], "caution": "Some of these results are doubtful; see the notes after them.", "structure": {"cell": {"a": 9.236, "b": 7.939, "c": 5.659}, "sites": [["Y", "4c", 0, 0.1401, 0.25], ["Ir", "8e", 0.2748, 0, 0], ["Ga", "4c", 0, 0.517, 0.25], ["Ga", "8g", 0.1629, 0.7779, 0.25]], "relaxed_in": "r²SCAN", "starting_structure": "a calculated one from the Alexandria database"}, "values": {"sites": {"Y": {"Vzz_1e21_V_per_m2": -7.22, "asymmetry": 0.62}, "Ir": {"Vzz_1e21_V_per_m2": -14.3, "asymmetry": 0.83, "Vzz_axis": "at 48° to its shortest bond (to Ga)", "isotope": "191Ir", "quadrupole_coupling_size_MHz": 282, "highest_NQR_line_MHz": 157}, "Ga1": {"Vzz_1e21_V_per_m2": -10.2, "asymmetry": 0.97, "isotope": "69Ga", "quadrupole_coupling_size_MHz": 42.2, "highest_NQR_line_MHz": 24.2}, "Ga2": {"Vzz_1e21_V_per_m2": -7.04, "asymmetry": 0.78, "isotope": "69Ga", "quadrupole_coupling_size_MHz": 29.1, "highest_NQR_line_MHz": 16.0}}}, "ground_state": {"method": "r²SCAN", "program": "dft", "energy_above_hull_meV_per_atom": 62, "magnetic_order": "none"}, "notes_on_the_results": {"notes": ["By Löwdin's projections in the DFT code, Ir's d orbitals hold 8.11 electrons, and dxy + dx²−y² − (dxz + dyz)/2 − dz² is +0.13, with z along the axis of Vzz. These counts move charge from anions to cations, so they compare only between sites with like neighbours, and to about 0.03 electron. A positive imbalance makes Vzz more positive, but uneven p orbitals, which aren't counted, often outweigh it.", "The gradient at Ir is less sure than the known error says.", "At Y, Ga1 and Ga2, a coarser mesh of k-points may change the gradient by up to a quarter, or by 0.04 × 10²¹ V/m² where it is small.", "Where the asymmetry is near 1, Vzz's sign and axis say little."]}, "run_times": {"this_property": ["r²SCAN single point with electric field gradients (12 atoms, 896 k-points): 53 s on 4 vCPUs (Intel Xeon).", "r²SCAN single point with electric field gradients on a coarser k-mesh as a check (12 atoms, 420 k-points): 26 s on 4 vCPUs (Intel Xeon).", "r²SCAN single point (12 atoms, 420 k-points): 75 s on 4 vCPUs (Intel Xeon).", "Together these used 10 vCPU-minutes."]}}